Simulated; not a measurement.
{"formula": "Co3CuAl4", "space_group": "P4/mmm", "property": "optical response and colour of a metal", "method": {"name": "r²SCAN", "program": "dft", "known_error": "In our tests on 21 metals, its reflectance near 633 nm missed the measured one by 4 percentage points in the median, but by 19 to 28 in copper, TiN and AuAl₂, and in an earlier test by 38 in VN."}, "notes": ["The spectrum is that of independent particles, without local fields or spin–orbit coupling. The free electrons' damping isn't calculated, but taken as 0.1 eV. The transitions between bands are smeared by 0.1 eV, and their lifetimes, which would smooth peaks and dips, are left out.", "A reflectance is a flat surface's at normal incidence, and the colour is that of its mirror reflection in daylight. They and ε are means over polarisations. The film is free-standing and has that mean ε, and the sunlight is AM1.5G. The sphere is far smaller than the wavelength, and a value for a range is a mean over photon energy.", "These are the figures of the magnetic order that is given, and can change much with that order. The plasma energy and colour can be far off if the moments are false. Its magnetic order, with its orbitals, has less symmetry than the structure, and so adds to any difference between polarisations. Domains, or warmth, would average that part out.", "The lowest plasmon is taken as the first energy at which ε₁ rises through zero with an ε₂ under 2, or under 5 if that zero is sharp. The strongest peak of energy loss can lie far higher. Over 8 eV ε₁ often grazes zero, so the plasmon can be many eV wide, and another zero could have counted. Its energy hasn't been tested against measurement.", "The remaining notes are on the crystal's structure and ground state.", "r²SCAN puts the magnetic metals Cr, Fe and Co too low in energy beside many of their compounds, so one that has been made can seem unstable, most of all where that element is among its competing phases.", "r²SCAN can give a metal moments that are too large, or that the real one lacks, and can choose the wrong order."], "caution": "The crystal's structure or ground state is in some doubt; see the notes after the results.", "values": {"unscreened_plasma_energy_of_free_electrons_eV": 3.99, "polarisation_of_plasmon_and_onset": "across c", "lowest_plasmon_eV": 18.78, "interband_onset_eV": null, "reflectance_percent": {"450 nm": 40, "550 nm": 46, "633 nm": 51, "650 nm": 53}, "permittivity_at_633_nm": {"ε1": -2.0, "ε2": 14}, "interband_ε2": {"0.5 eV": 68, "0.75 eV": 41, "1 eV": 32, "1.25 eV": 25, "1.5 eV": 19, "2 eV": 14, "3 eV": 11, "5 eV": 9.0}, "plasmonic_quality_−ε1/ε2_at_633_nm": 0.14, "colour_CIELAB": {"L*": 74, "a*": 2, "b*": 7, "C*": 7}, "sunlight_absorbed_by_an_opaque_piece_percent": 44, "daylight_through_a_10_nm_film_percent": 34, "width_of_hyperbolic_range_eV": null, "absorption_of_a_small_sphere_in_water_um2_per_um3": {"400 to 700 nm": 19, "700 to 1350 nm": 6.2}, "mean_interband_ε2_from_800_to_2500_nm": 34}, "structure": {"cell": {"a": 2.841, "c": 11.66}, "sites": [["Co", "1a", 0, 0, 0], ["Co", "2g", 0, 0, 0.2448], ["Cu", "1b", 0, 0, 0.5], ["Al", "2h", 0.5, 0.5, 0.1215], ["Al", "2h", 0.5, 0.5, 0.3637]], "relaxed_in": "r²SCAN", "starting_structure": "a calculated one from the Alexandria database"}, "ground_state": {"method": "r²SCAN", "program": "dft", "energy_above_hull_meV_per_atom": 5, "magnetic_order": "antiferromagnetic"}, "notes_on_the_results": {"notes": ["The DFT code found the electrons' ground state again for the spectrum, with its own PAW datasets, at the structure that an earlier build had relaxed. The spectrum's ε₁ includes, at each photon energy, the part from the empty bands above those that are summed, and from the atoms' cores where their datasets allow that.", "The free electrons' plasma energy is 3.99 eV (4.1 across c and 3.9 along c). The plasmon is given for light polarised across c, where the crystal conducts best. That polarisation's ε₁ first rises through zero at 2.27 eV, but with an ε₂ of 12 that is too damped to count as a plasmon. The lowest zero that is sharp, or has little loss, is the plasmon at 18.78 eV.", "Up to 8 eV, the mean ε₂ of the transitions between bands has a local peak of 12 at 5.8 eV. For light polarised across c, the ε₂ of the transitions between bands is already over 1 at 0.3 eV, the lowest energy that is looked at, so no onset is given. A clear window, in which it stays under 1 just above the plasmon, is looked for only where the plasmon lies under 5 eV.", "At 633 nm, by axis, ε is −1.7 + 15i across c and −2.6 + 13i along c. Depending on the polarisation, the reflectance runs from 48 to 56%, a contrast of 8 points.", "The absorption of a small sphere of it in water has no strong, clear peak between 0.5 and 5 eV, but rises to 39 μm² per μm³ by 5 eV. The sphere's plasmon needs ε₁ near −3.5 and a small ε₂.", "From 1.84 eV to 2.43 eV, ε₁ is negative for one polarisation and positive for another, and that is the widest of several such stretches. But to count as hyperbolic it has to be larger in size than ε₂ in both, and no such range is 0.05 eV wide. Within that stretch it comes nearest at 2.29 eV, where ε is 0.12 + 12i across c and 0.25 + 13i along c.", "The order of its spins splits polarisations that the structure makes alike, so its contrast between polarisations and any hyperbolic range may owe something to that order, and aren't given as values.", "The remaining notes are on the crystal's structure and ground state.", "In its magnetic order, a distortion strains the crystal by up to 1.0%, which is averaged out in the structure that is given."]}, "run_times": {"this_property": ["r²SCAN single point with independent-particle optics (16 atoms, 576 k-points, 94 empty bands, k·p interpolation between the k-points, spin-polarised): 2.2 min on 16 vCPUs (Intel Xeon)."]}}